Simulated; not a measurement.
{"series": "The Σ11 (113)[1-10] symmetric tilt boundary in bcc crystals", "what_changes": "the crystal", "about": "These values are gathered from the members' own records, and the series may have further members that aren't given here. A pair of members is compared in the methods that have both. The methods disagree on it if two put it in opposite orders, each by more than any stated margin, and it's otherwise too close to tell if one is within that margin. Signs are counted likewise. A percentage is null where the mean size is within the margin. Agreement between methods doesn't show that they're right.", "quantities": [{"quantity": "the boundary's energy, in J/m²", "methods_and_checks": [{"for": ["Fe"], "about": "DFT at 0 K in the DFT code, on the lowest form that a search with potentials found, but for any that was set aside. The parted faces keep the boundary's repeat, with no larger reconstruction, and may keep part of the boundary. This sort missed its lab check, of clean boundaries in metals. The median of three of our higher-energy boundaries stood for a polycrystal. The energies were measured hot, and ours are at 0 K. Works of separation are unchecked."}, {"for": ["Mo", "Nb", "Ta", "W"], "about": "DFT at 0 K in the DFT code, on the lowest form that a search with potentials found, but for any that was set aside. r²SCAN relaxed it, and PBEsol and RPBE are single points, scaled to their own bulk volumes. The parted faces keep the boundary's repeat, with no larger reconstruction, and may keep part of the boundary. This sort missed its lab check, of clean boundaries in metals. The median of three of our higher-energy boundaries stood for a polycrystal. The energies were measured hot, and ours are at 0 K. Works of separation are unchecked."}, {"for": ["V"], "about": "DFT at 0 K in the DFT code, on the lowest form that a search with potentials found, but for any that was set aside. The parted faces keep the boundary's repeat, with no larger reconstruction, and may keep part of the boundary. This sort missed its lab check, of clean boundaries in metals. The median of three of our higher-energy boundaries stood for a polycrystal. The energies were measured hot, and ours are at 0 K. Works of separation are unchecked."}], "members": [{"member": "Fe", "note": "r²SCAN gives bulk iron a moment of 2.65 μB, where our other three methods give 2.0 to 2.2, so it's the outlier in magnetism, though it's the main method here.", "r²SCAN": 1.365, "PBEsol": 1.779, "RPBE": 1.433}, {"member": "Mo", "r²SCAN": 2.032, "PBEsol": 1.975, "RPBE": 1.803}, {"member": "Nb", "r²SCAN": 1.134, "PBEsol": 1.176, "RPBE": 1.078}, {"member": "Ta", "r²SCAN": 1.361, "PBEsol": 1.394, "RPBE": 1.264}, {"member": "V"}, {"member": "W", "r²SCAN": 2.6, "PBEsol": 2.478, "RPBE": 2.298}]}, {"quantity": "the work of separation, in J/m²", "methods_and_checks": [{"for": ["Fe"], "about": "DFT at 0 K in the DFT code, on the lowest form that a search with potentials found, but for any that was set aside. The parted faces keep the boundary's repeat, with no larger reconstruction, and may keep part of the boundary. This sort missed its lab check, of clean boundaries in metals. The median of three of our higher-energy boundaries stood for a polycrystal. The energies were measured hot, and ours are at 0 K. Works of separation are unchecked."}, {"for": ["Mo", "Nb", "Ta", "W"], "about": "DFT at 0 K in the DFT code, on the lowest form that a search with potentials found, but for any that was set aside. r²SCAN relaxed it, and PBEsol and RPBE are single points, scaled to their own bulk volumes. The parted faces keep the boundary's repeat, with no larger reconstruction, and may keep part of the boundary. This sort missed its lab check, of clean boundaries in metals. The median of three of our higher-energy boundaries stood for a polycrystal. The energies were measured hot, and ours are at 0 K. Works of separation are unchecked."}, {"for": ["V"], "about": "DFT at 0 K in the DFT code, on the lowest form that a search with potentials found, but for any that was set aside. The parted faces keep the boundary's repeat, with no larger reconstruction, and may keep part of the boundary. This sort missed its lab check, of clean boundaries in metals. The median of three of our higher-energy boundaries stood for a polycrystal. The energies were measured hot, and ours are at 0 K. Works of separation are unchecked."}], "members": [{"member": "Fe", "note": "r²SCAN gives bulk iron a moment of 2.65 μB, where our other three methods give 2.0 to 2.2, so it's the outlier in magnetism, though it's the main method here.", "r²SCAN": 3.8, "PBEsol": 4.64, "RPBE": 3.25}, {"member": "Mo", "r²SCAN": 4.6, "PBEsol": 4.9, "RPBE": 3.97}, {"member": "Nb", "r²SCAN": 3.99, "PBEsol": 4.22, "RPBE": 3.41}, {"member": "Ta", "r²SCAN": 4.5, "PBEsol": 4.61, "RPBE": 3.84}, {"member": "V"}, {"member": "W", "r²SCAN": 5.39, "PBEsol": 5.59, "RPBE": 4.69}]}, {"quantity": "the excess volume, in Å³/Å²", "methods_and_checks": [{"for": ["Fe"], "about": "DFT at 0 K in the DFT code, on the lowest form that a search with potentials found, but for any that was set aside. The parted faces keep the boundary's repeat, with no larger reconstruction, and may keep part of the boundary. This sort missed its lab check, of clean boundaries in metals. The median of three of our higher-energy boundaries stood for a polycrystal. The energies were measured hot, and ours are at 0 K. Works of separation are unchecked."}, {"for": ["Mo", "Nb", "Ta", "W"], "about": "DFT at 0 K in the DFT code, on the lowest form that a search with potentials found, but for any that was set aside. r²SCAN relaxed it, and PBEsol and RPBE are single points, scaled to their own bulk volumes. The parted faces keep the boundary's repeat, with no larger reconstruction, and may keep part of the boundary. This sort missed its lab check, of clean boundaries in metals. The median of three of our higher-energy boundaries stood for a polycrystal. The energies were measured hot, and ours are at 0 K. Works of separation are unchecked."}, {"for": ["V"], "about": "DFT at 0 K in the DFT code, on the lowest form that a search with potentials found, but for any that was set aside. The parted faces keep the boundary's repeat, with no larger reconstruction, and may keep part of the boundary. This sort missed its lab check, of clean boundaries in metals. The median of three of our higher-energy boundaries stood for a polycrystal. The energies were measured hot, and ours are at 0 K. Works of separation are unchecked."}], "members": [{"member": "Fe", "note": "r²SCAN gives bulk iron a moment of 2.65 μB, where our other three methods give 2.0 to 2.2, so it's the outlier in magnetism, though it's the main method here.", "r²SCAN": 0.31}, {"member": "Mo", "r²SCAN": 0.28}, {"member": "Nb", "r²SCAN": 0.16}, {"member": "Ta", "r²SCAN": 0.24}, {"member": "V"}, {"member": "W", "r²SCAN": 0.32}]}]}